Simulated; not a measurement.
{"material": "amorphous C₈₀Si₂₀ at 3.013 g/cm³", "nominal_atomic_percent": {"C": 80.0, "Si": 20.0}, "how_its_cells_were_made": "Learned potentials (NEPs) cooled 6 melts of about 100 atoms (starting temperature 4400 to 4800 K) at 10 to 170 K/ps, at the stated density. Of several coolings of each, the amorphous one of lowest energy was annealed by the learned potential PET-MAD. The amorphous ones were 5 from NEP89. VASP, in r²SCAN+rVV10 without spin, then relaxed each glass's atoms at 0 K. Springs hindered gas molecules from forming while it was hot. The density is an input. So fast a quench leaves far more dangling bonds than a real film has, and the composition may really crystallise or unmix.", "remarks": ["Some of these results are doubtful; see the notes after them."], "cell": "Number 5 of 5. One cell's values scatter about the glass's.", "atoms_in_the_cell": {"C": 80, "Si": 20}, "structure": {"method": "A learned potential's quench, last relaxed in r²SCAN+rVV10 by our DFT code.", "cubic_cell_side_angstrom": 9.432, "positions_angstrom": {"C": [[3.0, 8.59, 2.49], [0.2, 7.59, 0.31], [9.4, 0.46, 9.29], [8.02, 8.2, 7.93], [8.7, 9.29, 7.02], [3.67, 2.16, 1.01], [9.39, 5.38, 4.46], [7.08, 2.23, 6.41], [1.36, 0.54, 3.57], [5.82, 1.51, 1.73], [4.64, 1.61, 8.18], [2.59, 3.29, 8.84], [1.03, 2.25, 1.12], [1.34, 9.4, 9.13], [3.63, 8.99, 7.32], [2.07, 4.26, 1.84], [3.75, 0.36, 8.58], [9.02, 1.1, 7.95], [0.13, 4.92, 8.18], [0.06, 6.21, 0.84], [7.99, 2.62, 5.31], [6.7, 4.68, 3.51], [6.04, 1.05, 8.4], [2.4, 0.78, 9.07], [3.58, 6.06, 4.75], [1.6, 8.71, 2.92], [3.19, 7.67, 7.6], [6.44, 8.03, 8.07], [0.54, 7.73, 2.95], [0.16, 0.98, 4.11], [9.35, 1.49, 0.92], [6.12, 6.62, 8.53], [7.06, 0.39, 4.18], [2.3, 5.82, 4.04], [0.89, 4.49, 7.0], [9.05, 5.29, 3.01], [0.63, 8.54, 6.47], [1.26, 5.77, 4.87], [8.04, 3.12, 2.17], [1.37, 5.94, 6.34], [0.75, 5.13, 9.36], [5.65, 2.63, 2.63], [7.42, 5.97, 8.95], [7.05, 6.51, 1.84], [4.02, 0.25, 2.74], [4.86, 7.8, 1.04], [9.16, 3.9, 2.39], [6.38, 7.96, 1.74], [2.0, 5.66, 2.54], [2.27, 2.05, 0.33], [4.31, 5.19, 2.29], [4.19, 2.8, 9.13], [8.51, 8.62, 0.03], [3.17, 2.94, 4.21], [1.96, 3.4, 7.33], [8.15, 1.85, 1.53], [2.43, 7.26, 8.66], [0.47, 7.18, 6.67], [6.08, 9.18, 9.08], [6.78, 3.55, 2.69], [3.23, 6.19, 1.89], [7.04, 0.99, 1.37], [1.37, 8.02, 9.21], [7.58, 5.81, 3.09], [5.03, 6.58, 0.14], [8.81, 8.16, 3.65], [3.66, 7.54, 1.94], [8.32, 5.66, 7.83], [4.69, 9.18, 0.31], [8.5, 0.09, 3.91], [4.57, 2.13, 6.73], [7.97, 6.14, 0.73], [0.93, 3.41, 1.92], [9.43, 2.07, 5.15], [5.71, 2.3, 5.96], [2.13, 4.5, 0.26], [7.12, 9.01, 0.77], [4.5, 0.9, 1.41], [8.65, 6.97, 7.31], [0.59, 6.28, 2.32]], "Si": [[3.24, 6.14, 6.57], [7.94, 6.77, 4.59], [2.27, 0.09, 6.09], [3.72, 3.4, 2.5], [5.76, 5.3, 1.25], [5.02, 7.37, 4.78], [3.28, 5.92, 0.02], [5.35, 8.59, 6.66], [5.02, 5.29, 3.94], [7.44, 2.19, 8.19], [3.01, 1.16, 4.06], [3.21, 3.01, 5.95], [7.14, 0.37, 6.05], [0.96, 1.81, 6.84], [5.27, 5.27, 7.4], [7.2, 5.26, 6.19], [5.72, 8.84, 3.29], [9.26, 3.91, 5.48], [6.48, 2.18, 4.26], [5.84, 3.76, 9.05]]}}, "density": {"method": "It's an input.", "g_per_cm3": 3.01}, "pressure": {"method": "The static pressure at that density, in r²SCAN+rVV10 by our DFT code.", "known_error": "It was within 1.5 GPa of VASP's in 19 films. It depends on the quench, and isn't a prediction of a deposited film's stress.", "gpa": 9.8}, "thermal_conductivity": {"method": "Calculated by the harmonic theory of Allen and Feldman, in r²SCAN+rVV10 without spin, by our plane-wave PAW DFT code. That relaxed the cell's atoms again at its volume, to 0.003 eV/Å, and found its force constants by perturbation theory, at 500 eV and the k-point (¼, ¼, ¼). They were interpolated to 4×4×4 wavevectors. The long-ranged forces of the Born charges are left out in this cell, where the filled and empty levels at that k-point, which may be a defect's, lie within 0.5 eV, and the levels there are smeared by 0.05 eV. A mode's diffusivity sums its couplings to the others by the heat flux, and we gave that sum's delta function a Gaussian's standard deviation of 2.4 meV, which is four spacings of the lower half of the modes. The modes have Bose–Einstein statistics, and the structure is frozen at every temperature. Anharmonicity, the long free paths of sound waves, any electrons' heat and a film's interfaces are left out.", "known_error": "It failed its check, and can read far too low. For 17 films of silicon nitride, silicon and carbon at room temperature, it gave a median 0.7 of the measured value, and 0.4 to 1.0 for eight in ten. It told them apart no better than one constant does. Hydrogenated silicon came out at a third of the measured value, and a bulk diamond-like carbon at under a tenth. Three carbon films read 0.8 to 1.5 at room temperature, and 0.4 to 0.9 at 100 K.", "cautions": ["Some of these results are doubtful; see the notes after them."], "at_300_k_w_per_m_k": 1.36, "along_x_y_and_z_at_300_k_w_per_m_k": [1.63, 1.37, 1.08], "by_temperature_w_per_m_k": {"100 K": 0.398, "150 K": 0.692, "200 K": 0.958, "250 K": 1.18, "300 K": 1.36, "400 K": 1.61, "500 K": 1.77, "600 K": 1.88}, "notes_on_the_results": {"cautions": ["In this cell, halving or doubling the Gaussian changes the value at 100 K by 21%."]}}, "notes_on_the_results": {"remarks": ["1 of the 6 melts ended with crystallites or stacked layers, and is left out."]}, "run_times": ["r²SCAN+rVV10 relaxation, perturbation theory and Allen–Feldman sums in our DFT code (100 atoms): 350 s on 16 vCPUs (AMD EPYC)."]}